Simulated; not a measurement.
{"formula": "KCoAu3(CN)6", "space_group": "P312", "property": "dielectric response", "method": {"name": "r²SCAN finite displacements for the vibrations and the Born charges, by forces and Berry phases, and HSE06 perturbation theory for the electronic permittivity, at 0 K, in its magnetic order", "program": "dft", "known_error": "In our tests of this method on magnetic insulators in which HSE06 gave a value, most of them with a U, the electronic permittivity was typically 5% from the measured one (12 crystals, whose mean errors reached 10%), and the static one typically 7% (15, many measured at room temperature, whose mean errors reached 21%)."}, "notes": ["The indices and the reflectance, at normal incidence, hold well below the gap and above the vibrations, and the polarisability is by Clausius and Mossotti's relation. A single permittivity is a mean over directions, and the single index and the reflectance follow from the mean electronic permittivity. The principal indices are listed lowest first, and the birefringence is their spread.", "Tensors have x along a and y in the plane of a and b, and a Born tensor is that of the atom at its site's listed position, with a row for each direction of the field.", "The listed frequencies are harmonic, at Γ and transverse, with each degenerate set given once. Stability away from Γ wasn't calculated.", "The static permittivity is for a cell that keeps its shape, so it leaves out any part from a piezoelectric strain.", "The values leave out spin–orbit coupling.", "The remaining notes are on the crystal's structure and ground state.", "r²SCAN can choose the wrong magnetic order, or give one to a crystal that really has none.", "r²SCAN puts the magnetic metals Cr, Fe and Co too low in energy beside many of their compounds, so this crystal's energy above the hull may be too high."], "caution": "Some of these results are doubtful; see the notes after them.", "values": {"static_permittivity": 4.45, "electronic_permittivity": 3.34, "ionic_permittivity": 1.1, "refractive_index": 1.83, "principal_refractive_indices": [1.828, 1.829, 1.829], "birefringence": 0.001, "reflectance_below_the_gap": 0.086, "electronic_polarisability_Å3_per_formula_unit": 32.6, "static_permittivity_tensor": [[4.27, 0, 0], [0, 4.27, 0], [0, 0, 4.81]], "electronic_permittivity_tensor": [[3.34, 0, 0], [0, 3.34, 0], [0, 0, 3.34]], "born_charges_e": [{"site": "K", "mean": 1.23, "tensor": [[1.14, 0, 0], [0, 1.14, 0], [0, 0, 1.42]]}, {"site": "Co", "mean": 2.25, "tensor": [[1.97, 0, 0], [0, 1.97, 0], [0, 0, 2.81]]}, {"site": "Au", "mean": 0.2, "tensor": [[0.54, -0.21, -0.35], [-0.21, 0.3, -0.61], [-0.17, -0.29, -0.25]]}, {"site": "C", "mean": 0.14, "tensor": [[-0.29, -0.14, 0.25], [-0.19, 0.07, -0.6], [0.21, -0.4, 0.64]]}, {"site": "N", "mean": -0.82, "tensor": [[-0.54, -0.19, -0.33], [-0.16, -0.7, -0.32], [-0.3, -0.34, -1.21]]}], "infrared_active_frequencies_cm-1": [40, 41, 52, 66, 91, 121, 138, 143, 187, 205, 216, 249, 251, 333, 339, 367, 436, 443, 448, 461, 470, 489, 2192, 2193, 2213], "permittivity_that_each_adds": [0.04, 0.03, 0.05, 0.15, 0.09, 0.02, 0.03, 0.08, 0.19, 0.0, 0.01, 0.07, 0.32, 0.0, 0.0, 0.0, 0.0, 0.01, 0.0, 0.01, 0.0, 0.0, 0.01, 0.01, 0.0], "other_optical_frequencies_cm-1": [52, 201, 230, 369, 451, 527, 2224], "highest_polar_longitudinal_frequency_cm-1": 2213}, "structure": {"cell": {"a": 6.822, "c": 7.734}, "sites": [["K", "1a", 0, 0, 0], ["Co", "1c", "1/3", "2/3", 0], ["Au", "3k", 0.8288, 0.1712, 0.5], ["C", "6l", 0.3401, 0.0128, 0.7147], ["N", "6l", 0.0855, 0.4203, 0.8388]], "relaxed_in": "r²SCAN", "starting_structure": "a measured one from the Crystallography Open Database"}, "ground_state": {"method": "r²SCAN", "program": "dft", "energy_above_hull_meV_per_atom": 235, "magnetic_order": "ferromagnetic", "kind_of_order_is_decided_in_this_method": false}, "notes_on_the_results": {"notes": ["Perturbation theory here doesn't take r²SCAN with spin, so the electronic permittivity is HSE06's, on the same structure. The DFT code puts the error of ε∞ from its k-points at 0.062, or 1.9% of its mean, which is within the 5% that we allow.", "Of the 1.10 that the ions add to the mean permittivity, 0.32 comes from the vibration at 251 cm⁻¹ (kinetic energy 42% Co, 40% N and 15% C), 0.19 from that at 187 cm⁻¹ (83% Co and 16% Au) and 0.15 from that at 66 cm⁻¹ (43% K, 37% N and 16% C). The polar vibrations' mean frequency, weighted by what each adds and taken over inverse squares, is 104 cm⁻¹. That leaves out those under 41 cm⁻¹, which together add only 0.04.", "The lowest optical vibration's kinetic energy is 87% Au, and the highest one's 57% C and 43% N.", "Where the gap without exact exchange is narrow or closed, as it is here, HSE06's electronic permittivity can be far off.", "For comparison, the crystal was relaxed again and calculated wholly in PBEsol, with a U of 3.32 eV on Co. Its volume there is 2.4% smaller. Its gap on the k-mesh is then 1.70 eV. That gives a mean electronic permittivity of 4.10 and a static one of 5.32, with the lowest vibration at 36 cm⁻¹. That relaxation, and any run in PBEsol with phonons or Berry phases, count in this record's times, but not in its values.", "The remaining notes are on the crystal's structure and ground state.", "The magnetic order is undecided, since the lowest states are too close to rank with confidence.", "Without a U, the gap in r²SCAN of a compound with moments on an open d shell can be several times too narrow."]}, "run_times": {"this_property": ["r²SCAN finite-difference Γ-point phonons with their ground state (17 atoms, 4×4×4 k-mesh, spin-polarised): 6.9 min on 16 vCPUs (Intel Xeon).", "r²SCAN single point with Berry-phase polarisation (17 atoms, 100 k-points, spin-polarised): 45 s on 4 vCPUs (Intel Xeon).", "r²SCAN single point with Berry-phase polarisation, 17 runs (17 atoms, 100 k-points, spin-polarised): 29 to 71 s each on 16 vCPUs (Intel Xeon), summing to 13 min.", "HSE06 single point (17 atoms, 3×3×3 k-mesh, spin-polarised): 72 s on 16 vCPUs (Intel Xeon).", "HSE06 DFPT permittivity and Born charges with their ground state (17 atoms, 3×3×3 k-mesh, 4×4×4 k-mesh for the field's response in a reduced basis, 2×2×2 k-mesh for the exact exchange in that response, spin-polarised): 66 min on 32 vCPUs (Intel Xeon).", "PBEsol+U single point, 5 runs (17 atoms, spin-polarised): from 16 s (3×3×3 k-mesh, light settings) to 66 s (150 k-points) on 4 vCPUs (Intel Xeon), summing to 2.5 min.", "PBEsol+U search for the lowest filling of the orbitals, 2 runs (17 atoms, 12 k-points, spin-polarised, light settings): 16 to 41 s each on 4 vCPUs (Intel Xeon).", "PBEsol+U relaxation (17 atoms, 48 k-points, spin-polarised, 7 steps): 16 s on 16 vCPUs (Intel Xeon).", "PBEsol+U single point with band energies (17 atoms, 150 k-points, bands at 34 k-points, spin-polarised): 20 s on 16 vCPUs (Intel Xeon).", "PBEsol+U single point with band energies (17 atoms, 150 k-points, bands at 8 k-points, spin-polarised): 50 s on 4 vCPUs (Intel Xeon).", "PBEsol+U DFPT Γ-point phonons, permittivity and Born charges with their ground state (17 atoms, 4×4×4 k-mesh, 384-point k-mesh for the field's response in a reduced basis, spin-polarised): 17 min on 16 vCPUs (Intel Xeon).", "Together these used 46 vCPU-hours."]}}